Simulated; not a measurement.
{"formula": "Ba2Au4InAl3", "space_group": "P-4m2", "property": "electric field gradients and quadrupole couplings", "method": {"name": "r²SCAN", "program": "dft", "known_error": "These runs use's own PAW data, which differ from the ground state's."}, "notes": ["The gradients are for atoms at rest. Vzz is the tensor's principal value of largest size. A coupling is the size of eQVzz/h, for the isotope's tabulated quadrupole moment Q (Stone, IAEA, INDC(NDS)-0833, 2021). A site's number counts its element's sites in the structure's order.", "Spin–orbit coupling is left out, which can move the gradients at and beside Au and In. In our tests it moved some heavy elements' by next to nothing, and Bi's in Bi₂Se₃ by over half.", "At Ba, In, Al1 and Al2, a coarser mesh of k-points may change the gradient by up to a quarter, or by 0.04 × 10²¹ V/m² where it is small."], "values": {"sites": {"Ba": {"Vzz_1e21_V_per_m2": 3.37, "asymmetry": 0.17, "isotope": "137Ba", "quadrupole_coupling_size_MHz": 19.2, "highest_NQR_line_MHz": 9.67}, "Au1": {"Vzz_1e21_V_per_m2": 18.3, "asymmetry": 0.0, "Vzz_axis": "along c", "isotope": "197Au", "quadrupole_coupling_size_MHz": 242, "highest_NQR_line_MHz": 121}, "Au2": {"Vzz_1e21_V_per_m2": 17.3, "asymmetry": 0.0, "Vzz_axis": "along c", "isotope": "197Au", "quadrupole_coupling_size_MHz": 228, "highest_NQR_line_MHz": 114}, "Au3": {"Vzz_1e21_V_per_m2": -3.64, "asymmetry": 0.71, "Vzz_axis": "along c (towards a neighbouring Al)", "isotope": "197Au", "quadrupole_coupling_size_MHz": 48.1, "highest_NQR_line_MHz": 26.0}, "In": {"Vzz_1e21_V_per_m2": -1.51, "asymmetry": 0.0, "isotope": "115In", "quadrupole_coupling_size_MHz": 28.2, "highest_NQR_line_MHz": 4.7}, "Al1": {"Vzz_1e21_V_per_m2": -0.69, "asymmetry": 0.0, "isotope": "27Al", "quadrupole_coupling_size_MHz": 2.45, "highest_NQR_line_MHz": 0.735}, "Al2": {"Vzz_1e21_V_per_m2": -0.78, "asymmetry": 0.05, "isotope": "27Al", "quadrupole_coupling_size_MHz": 2.78, "highest_NQR_line_MHz": 0.834}}}, "structure": {"cell": {"a": 4.728, "c": 10.551}, "sites": [["Ba", "2g", 0, 0.5, 0.2451], ["Au", "1a", 0, 0, 0], ["Au", "1b", 0.5, 0.5, 0], ["Au", "2g", 0, 0.5, 0.6396], ["In", "1c", 0.5, 0.5, 0.5], ["Al", "1d", 0, 0, 0.5], ["Al", "2g", 0, 0.5, 0.8874]], "relaxed_in": "r²SCAN", "starting_structure": "a calculated one from the Alexandria database"}, "ground_state": {"method": "r²SCAN", "program": "dft", "energy_above_hull_meV_per_atom": 62, "magnetic_order": "none"}, "notes_on_the_results": {"notes": ["By Löwdin's projections in the DFT code, Au1's d orbitals hold 9.63 electrons, and dxy + dx²−y² − (dxz + dyz)/2 − dz² is −0.02, with z along the axis of Vzz; Au2's d orbitals hold 9.62 electrons, and dxy + dx²−y² − (dxz + dyz)/2 − dz² is −0.02, with z along the axis of Vzz; Au3's d orbitals hold 9.59 electrons, and dxy + dx²−y² − (dxz + dyz)/2 − dz² is 0.00, with z along the axis of Vzz. These counts move charge from anions to cations, so they compare only between sites with like neighbours, and to about 0.03 electron. A positive imbalance makes Vzz more positive, but uneven p orbitals, which aren't counted, often outweigh it.", "The gradient at Au1, Au2 and Au3 is less sure than the known error says. Those of linear gold(I) were 11 to 38% too small, and those of square-planar gold(III) up to 1.9 mm/s off, most of all where the measured one is near zero."]}, "run_times": {"this_property": ["r²SCAN single point with electric field gradients (10 atoms, 1,620 k-points): 2.6 min on 4 vCPUs (Intel Xeon).", "r²SCAN single point with electric field gradients on a coarser k-mesh as a check (10 atoms, 768 k-points): 86 s on 4 vCPUs (Intel Xeon).", "r²SCAN single point (10 atoms, 384 k-points): 36 s on 4 vCPUs (AMD EPYC).", "Together these used 18 vCPU-minutes."]}}